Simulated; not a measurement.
{"formula": "Cu2InGaS4", "space_group": "I-4", "property": "point defect", "of": {"defect": "N on S's site"}, "method": {"name": "DD-RSH-CAM supercell at one k-point, with the atoms held where r²SCAN left them after a search in PBEsol, and corrected for its size", "program": "VASP 6.6.1, with our DFT code for the band gap and the permittivities, and pydefect 0.10.1 for the correction", "known_error": "Four deep acceptors' levels were 0.4 to 1.2 eV deeper than measured."}, "notes": ["Charges from +1 to −1 were calculated, in a supercell of 48 atoms whose images lie 10.1 Å apart. There, at one mean-value k-point, away from Γ, VASP relaxed seven defect structures with PBEsol, and then, with r²SCAN, the best at each charge that the defect held. A relaxation stops, often at its first step in the second functional, once it is predicted to gain under 4 meV more in the first or 8 meV in the second, and that gain is counted. One that runs out of steps may have up to 50 meV left. The size correction (after Kumagai and Oba) uses a static permittivity of 10.3 to 10.9 by axis.", "Only the nearest neighbours are listed, so longer bonds may be left out.", "The remaining notes are on the crystal's structure and ground state.", "r²SCAN puts Cu's and Ag's filled d levels too high, so such a compound's gap is typically 0.6 to 1.1 eV too narrow, and can close."], "caution": "Some of these results are doubtful; see the notes after them.", "structure": {"cell": {"a": 5.416, "c": 10.839}, "sites": [["Cu", "2a", 0, 0, 0], ["Cu", "2c", 0, 0.5, 0.25], ["In", "2b", 0, 0, 0.5], ["Ga", "2d", 0, 0.5, 0.75], ["S", "8g", 0.2342, 0.2363, 0.8685]], "relaxed_in": "r²SCAN", "starting_structure": "a calculated one from the Open Quantum Materials Database"}, "values": {"host_band_gap_eV": 2.24, "stable_charges": [0, -1], "transition_levels": [{"charges": "0/-1", "above_valence_band_eV": 1.42, "below_conduction_band_eV": 0.82}]}, "ground_state": {"method": "r²SCAN", "program": "our DFT code", "energy_above_hull_meV_per_atom": 4, "magnetic_order": "none"}, "notes_on_the_results": {"notes": ["VASP then ran DD-RSH-CAM on three of the defect's structures and on the perfect cell, with the atoms held. Those are the states that were stable in r²SCAN or might become so, and the hybrid hasn't tested any other charge. The valence-band top is the perfect cell's highest level, moved by r²SCAN's step from its k-point to the true top, and the gap of 2.2 eV is DD-RSH-CAM's by our DFT code. DD-RSH-CAM's share of exact exchange falls from 100% at short range to 13% at long range, which is the inverse of the crystal's electronic permittivity, and is half way between at 0.4 Å. In our tests DD-RSH-CAM gives Cu₂O its measured gap, but makes those of CuCl, CuBr and CuI 0.5 to 0.8 eV too wide.", "As the Fermi level rises through the gap, the defect's charge goes from 0 to −1. (0/−1) lies 1.42 eV above the valence-band top and 0.82 eV below the conduction-band bottom. No positive state was found to be stable in the gap.", "Counting from the valence-band top, the study from r²SCAN's energies, in HSE06's gap of 1.7 eV, has (0/−1) at 0.78 eV. That puts (0/−1) 0.89 eV below HSE06's conduction-band bottom.", "At a charge of −1, it has 1 Ga at 1.89 Å, 2 Cu at 1.99 Å and 1 In at 2.12 Å, where S had 2 Cu at 2.31 Å, 1 Ga at 2.30 Å and 1 In at 2.48 Å. At a charge of 0, with one unpaired electron and 86% of the atoms' spin on one Cu, it has 1 Ga at 1.91 Å, 2 Cu at 1.96 Å and 1 In at 2.14 Å, where S had 2 Cu at 2.31 Å, 1 Ga at 2.30 Å and 1 In at 2.48 Å.", "At a charge of 0, DD-RSH-CAM leaves a force of 1.1 eV/Å, net of any in the perfect cell, on an atom, so that state might gain up to some tenths of an eV by relaxing."]}, "run_times": {"this_property": ["Our DFT code, r²SCAN DFPT permittivity and Born charges with their ground state (8 atoms, 245 k-points, further k-points of its own for the field's response): 41 s on 16 vCPUs (AMD EPYC).", "Our DFT code, RPA@r²SCAN dielectric matrix at one q-point with its ground state (8 atoms, 4 k-points, 663 empty bands, 150 eV screening cutoff): 10 s on 16 vCPUs (AMD EPYC).", "Our DFT code, DD-RSH-CAM single point (8 atoms, 5×5×5 k-mesh): 66 s on 16 vCPUs (AMD EPYC).", "Our DFT code, r²SCAN single point (8 atoms, 75 k-points): 11 s on 4 vCPUs (AMD EPYC).", "Our DFT code, HSE06 single point (8 atoms, 5×5×5 k-mesh): 37 s on 16 vCPUs (AMD EPYC).", "Our DFT code, r²SCAN single point with band energies (8 atoms, 128 k-points, bands at 4 k-points): 14 s on 4 vCPUs (AMD EPYC).", "Our DFT code, r²SCAN DFPT Γ-point phonons, permittivity and Born charges with their ground state (8 atoms, 245 k-points, further k-points of its own for the field's response): 67 s on 16 vCPUs (AMD EPYC).", "pydefect, finite-size charge corrections, 14 runs: 3 to 4 s each on 4 vCPUs (AMD EPYC), summing to 44 s.", "Its runs, timed or not, include those on the perfect crystal, and the semilocal search for the defect's structures."]}}